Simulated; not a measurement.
{"formula": "Li4TiO4", "space_group": "Cmcm", "property": "shifts of the vibrations at Γ with pressure", "method": {"name": "harmonic modes at Γ, from force constants by perturbation theory in r²SCAN, in cells with 2% less and more volume, with the shape and atoms relaxed", "program": "The DFT code, with our own scripts for the modes and their slopes", "known_error": "In our tests on 14 insulators without moments, half of 62 measured slopes, all under 10 cm⁻¹ per GPa, were met within 0.4, and nine in ten within 1.1."}, "notes": ["A Grüneisen parameter is −d ln ν/d ln V, and a slope is that times the frequency over the bulk modulus, both at zero pressure and 0 K.", "In our tests, two codes' Grüneisen parameters differed by up to 0.15 for lines above 170 cm⁻¹, and mostly by up to 0.4 for those from 90 to 150, and none under 90 was compared. For a line near 90 cm⁻¹ that pressure softens fast, they were −5.9 and −4.4.", "Polar modes are taken at their transverse frequencies.", "The remaining notes are on the crystal's structure and ground state.", "In a wide-gap oxide of Ti, V, Nb, Ta, Mo or W, the gap in r²SCAN is typically 0 to 15% below the measured edge of absorption, by our tests."], "caution": "The crystal's structure or ground state is in some doubt; see the notes after the results.", "structure": {"cell": {"a": 7.884, "b": 7.357, "c": 6.12}, "sites": [["Li", "8e", 0.1593, 0, 0], ["Li", "8g", 0.1456, 0.2682, 0.25], ["Ti", "4c", 0, 0.6589, 0.25], ["O", "8f", 0, 0.2031, 0.5016], ["O", "8g", 0.1982, 0.5308, 0.25]], "relaxed_in": "r²SCAN", "starting_structure": "a calculated one from the Materials Project"}, "values": {"highest_mode_slope_cm-1_per_GPa": 4.8, "highest_mode_gruneisen_parameter": 0.53, "least_gruneisen_parameter_of_modes_from_50_cm-1": 0.06, "modes": [{"frequency_cm-1": 111, "symmetry": "B1g", "allowed_in": "Raman", "gruneisen_parameter": 0.4, "slope_cm-1_per_GPa": 0.5, "kinetic_energy_and_motion": "O 79%, Li 20%; turns TiO₄ groups"}, {"frequency_cm-1": 153, "symmetry": "B3g", "allowed_in": "Raman", "gruneisen_parameter": 0.2, "slope_cm-1_per_GPa": 0.3, "kinetic_energy_and_motion": "Ti 48%, O 42%; shifts TiO₄ groups"}, {"frequency_cm-1": 198, "symmetry": "Ag", "allowed_in": "Raman", "gruneisen_parameter": 0.37, "slope_cm-1_per_GPa": 0.9, "kinetic_energy_and_motion": "Ti 62%, O 36%; shifts TiO₄ groups"}, {"frequency_cm-1": 208, "symmetry": "B2g", "allowed_in": "Raman", "gruneisen_parameter": 0.27, "slope_cm-1_per_GPa": 0.7, "kinetic_energy_and_motion": "O 78%, Li 22%; turns TiO₄ groups"}, {"frequency_cm-1": 210, "symmetry": "B1g", "allowed_in": "Raman", "gruneisen_parameter": 0.68, "slope_cm-1_per_GPa": 1.7, "kinetic_energy_and_motion": "Ti 59%, O 34%; shifts TiO₄ groups"}, {"frequency_cm-1": 247, "symmetry": "B3u", "allowed_in": "infrared", "gruneisen_parameter": 3.11, "slope_cm-1_per_GPa": 9.0, "kinetic_energy_and_motion": "O 57%, Li 41%"}, {"frequency_cm-1": 254, "symmetry": "B1u", "allowed_in": "infrared", "gruneisen_parameter": 0.17, "slope_cm-1_per_GPa": 0.5, "kinetic_energy_and_motion": "O 80%, Li 18%; turns TiO₄ groups"}, {"frequency_cm-1": 261, "symmetry": "B1g", "allowed_in": "Raman", "gruneisen_parameter": 3.05, "slope_cm-1_per_GPa": 9.3, "kinetic_energy_and_motion": "Li 80%, O 20%"}, {"frequency_cm-1": 283, "symmetry": "Au", "allowed_in": "neither Raman nor infrared", "gruneisen_parameter": 0.39, "slope_cm-1_per_GPa": 1.3, "kinetic_energy_and_motion": "O 71%, Li 29%"}, {"frequency_cm-1": 293, "symmetry": "Ag", "allowed_in": "Raman", "gruneisen_parameter": 0.33, "slope_cm-1_per_GPa": 1.1, "kinetic_energy_and_motion": "O 83%, Li 16%; bends TiO₄ groups"}, {"frequency_cm-1": 295, "symmetry": "B2g", "allowed_in": "Raman", "gruneisen_parameter": 2.47, "slope_cm-1_per_GPa": 8.5, "kinetic_energy_and_motion": "Li 93%"}, {"frequency_cm-1": 298, "symmetry": "B1u", "allowed_in": "infrared", "gruneisen_parameter": 0.06, "slope_cm-1_per_GPa": 0.2, "kinetic_energy_and_motion": "O 54%, Ti 29%, Li 17%; bends TiO₄ groups"}, {"frequency_cm-1": 303, "symmetry": "B3g", "allowed_in": "Raman", "gruneisen_parameter": 1.29, "slope_cm-1_per_GPa": 4.6, "kinetic_energy_and_motion": "O 69%, Li 18%; turns TiO₄ groups"}, {"frequency_cm-1": 323, "symmetry": "Au", "allowed_in": "neither Raman nor infrared", "gruneisen_parameter": 2.0, "slope_cm-1_per_GPa": 7.5, "kinetic_energy_and_motion": "Li 84%, O 16%"}, {"frequency_cm-1": 336, "symmetry": "B2u", "allowed_in": "infrared", "gruneisen_parameter": 0.38, "slope_cm-1_per_GPa": 1.5, "kinetic_energy_and_motion": "O 60%, Ti 31%; bends TiO₄ groups"}, {"frequency_cm-1": 344, "symmetry": "B2u", "allowed_in": "infrared", "gruneisen_parameter": 2.29, "slope_cm-1_per_GPa": 9.2, "kinetic_energy_and_motion": "O 58%, Li 36%; bends TiO₄ groups"}, {"frequency_cm-1": 356, "symmetry": "B3u", "allowed_in": "infrared", "gruneisen_parameter": 1.36, "slope_cm-1_per_GPa": 5.6, "kinetic_energy_and_motion": "Li 51%, O 49%"}, {"frequency_cm-1": 358, "symmetry": "B2g", "allowed_in": "Raman", "gruneisen_parameter": 1.0, "slope_cm-1_per_GPa": 4.2, "kinetic_energy_and_motion": "O 83%, Li 17%; bends TiO₄ groups"}, {"frequency_cm-1": 374, "symmetry": "B1g", "allowed_in": "Raman", "gruneisen_parameter": 2.74, "slope_cm-1_per_GPa": 11.9, "kinetic_energy_and_motion": "Li 72%, O 27%"}, {"frequency_cm-1": 380, "symmetry": "Ag", "allowed_in": "Raman", "gruneisen_parameter": 2.44, "slope_cm-1_per_GPa": 10.8, "kinetic_energy_and_motion": "Li 54%, O 45%"}, {"frequency_cm-1": 383, "symmetry": "B3g", "allowed_in": "Raman", "gruneisen_parameter": 1.03, "slope_cm-1_per_GPa": 4.6, "kinetic_energy_and_motion": "O 65%, Li 30%"}, {"frequency_cm-1": 390, "symmetry": "B3u", "allowed_in": "infrared", "gruneisen_parameter": 0.76, "slope_cm-1_per_GPa": 3.5, "kinetic_energy_and_motion": "Li 43%, O 30%, Ti 27%"}, {"frequency_cm-1": 391, "symmetry": "Au", "allowed_in": "neither Raman nor infrared", "gruneisen_parameter": 1.3, "slope_cm-1_per_GPa": 6.0, "kinetic_energy_and_motion": "O 65%, Li 35%; turns TiO₄ groups"}, {"frequency_cm-1": 397, "symmetry": "B1u", "allowed_in": "infrared", "gruneisen_parameter": 1.93, "slope_cm-1_per_GPa": 8.9, "kinetic_energy_and_motion": "Li 77%, O 23%"}, {"frequency_cm-1": 416, "symmetry": "B3u", "allowed_in": "infrared", "gruneisen_parameter": 2.2, "slope_cm-1_per_GPa": 10.6, "kinetic_energy_and_motion": "Li 54%, O 44%"}, {"frequency_cm-1": 422, "symmetry": "B2u", "allowed_in": "infrared", "gruneisen_parameter": 1.58, "slope_cm-1_per_GPa": 7.8, "kinetic_energy_and_motion": "Li 51%, O 49%"}, {"frequency_cm-1": 431, "symmetry": "B1g", "allowed_in": "Raman", "gruneisen_parameter": 1.9, "slope_cm-1_per_GPa": 9.6, "kinetic_energy_and_motion": "Li 65%, O 34%"}, {"frequency_cm-1": 441, "symmetry": "Ag", "allowed_in": "Raman", "gruneisen_parameter": 1.72, "slope_cm-1_per_GPa": 8.9, "kinetic_energy_and_motion": "O 56%, Li 43%"}, {"frequency_cm-1": 460, "symmetry": "B2u", "allowed_in": "infrared", "gruneisen_parameter": 1.18, "slope_cm-1_per_GPa": 6.3, "kinetic_energy_and_motion": "Li 92%"}, {"frequency_cm-1": 462, "symmetry": "B3u", "allowed_in": "infrared", "gruneisen_parameter": 2.0, "slope_cm-1_per_GPa": 10.8, "kinetic_energy_and_motion": "Li 86%"}, {"frequency_cm-1": 465, "symmetry": "B1u", "allowed_in": "infrared", "gruneisen_parameter": 1.73, "slope_cm-1_per_GPa": 9.4, "kinetic_energy_and_motion": "Li 83%, O 16%"}, {"frequency_cm-1": 477, "symmetry": "B3g", "allowed_in": "Raman", "gruneisen_parameter": 1.13, "slope_cm-1_per_GPa": 6.3, "kinetic_energy_and_motion": "Li 66%, O 34%"}, {"frequency_cm-1": 478, "symmetry": "B2g", "allowed_in": "Raman", "gruneisen_parameter": 1.56, "slope_cm-1_per_GPa": 8.7, "kinetic_energy_and_motion": "Li 78%, O 22%"}, {"frequency_cm-1": 479, "symmetry": "Au", "allowed_in": "neither Raman nor infrared", "gruneisen_parameter": 2.04, "slope_cm-1_per_GPa": 11.4, "kinetic_energy_and_motion": "Li 52%, O 48%"}, {"frequency_cm-1": 503, "symmetry": "Ag", "allowed_in": "Raman", "gruneisen_parameter": 0.96, "slope_cm-1_per_GPa": 5.7, "kinetic_energy_and_motion": "Li 84%"}, {"frequency_cm-1": 506, "symmetry": "B1g", "allowed_in": "Raman", "gruneisen_parameter": 0.71, "slope_cm-1_per_GPa": 4.2, "kinetic_energy_and_motion": "Li 62%, O 34%"}, {"frequency_cm-1": 522, "symmetry": "B3g", "allowed_in": "Raman", "gruneisen_parameter": 2.02, "slope_cm-1_per_GPa": 12.3, "kinetic_energy_and_motion": "Li 71%, O 29%"}, {"frequency_cm-1": 532, "symmetry": "B1u", "allowed_in": "infrared", "gruneisen_parameter": 1.91, "slope_cm-1_per_GPa": 11.8, "kinetic_energy_and_motion": "Li 82%, O 18%"}, {"frequency_cm-1": 532, "symmetry": "B2g", "allowed_in": "Raman", "gruneisen_parameter": 1.79, "slope_cm-1_per_GPa": 11.1, "kinetic_energy_and_motion": "Li 90%"}, {"frequency_cm-1": 553, "symmetry": "Ag", "allowed_in": "Raman", "gruneisen_parameter": 1.37, "slope_cm-1_per_GPa": 8.8, "kinetic_energy_and_motion": "Li 96%"}, {"frequency_cm-1": 556, "symmetry": "B1g", "allowed_in": "Raman", "gruneisen_parameter": 1.53, "slope_cm-1_per_GPa": 9.9, "kinetic_energy_and_motion": "Li 89%"}, {"frequency_cm-1": 559, "symmetry": "B2u", "allowed_in": "infrared", "gruneisen_parameter": 1.35, "slope_cm-1_per_GPa": 8.8, "kinetic_energy_and_motion": "Li 85%"}, {"frequency_cm-1": 569, "symmetry": "B2u", "allowed_in": "infrared", "gruneisen_parameter": 0.93, "slope_cm-1_per_GPa": 6.1, "kinetic_energy_and_motion": "Li 88%"}, {"frequency_cm-1": 663, "symmetry": "B1u", "allowed_in": "infrared", "gruneisen_parameter": 0.66, "slope_cm-1_per_GPa": 5.1, "kinetic_energy_and_motion": "O 63%, Ti 34%; stretches Ti–O antisymmetrically"}, {"frequency_cm-1": 676, "symmetry": "Ag", "allowed_in": "Raman", "gruneisen_parameter": 0.51, "slope_cm-1_per_GPa": 4.0, "kinetic_energy_and_motion": "O 69%, Ti 29%; stretches Ti–O antisymmetrically"}, {"frequency_cm-1": 691, "symmetry": "B1g", "allowed_in": "Raman", "gruneisen_parameter": 0.54, "slope_cm-1_per_GPa": 4.3, "kinetic_energy_and_motion": "O 61%, Ti 33%; stretches Ti–O antisymmetrically"}, {"frequency_cm-1": 721, "symmetry": "B3g", "allowed_in": "Raman", "gruneisen_parameter": 0.6, "slope_cm-1_per_GPa": 5.1, "kinetic_energy_and_motion": "O 61%, Ti 34%; stretches Ti–O antisymmetrically"}, {"frequency_cm-1": 726, "symmetry": "B2u", "allowed_in": "infrared", "gruneisen_parameter": 0.55, "slope_cm-1_per_GPa": 4.6, "kinetic_energy_and_motion": "O 69%, Ti 22%; stretches Ti–O antisymmetrically"}, {"frequency_cm-1": 729, "symmetry": "B3u", "allowed_in": "infrared", "gruneisen_parameter": 0.53, "slope_cm-1_per_GPa": 4.5, "kinetic_energy_and_motion": "O 62%, Ti 33%; stretches Ti–O antisymmetrically"}, {"frequency_cm-1": 765, "symmetry": "B2u", "allowed_in": "infrared", "gruneisen_parameter": 0.65, "slope_cm-1_per_GPa": 5.8, "kinetic_energy_and_motion": "O 88%; stretches Ti–O"}, {"frequency_cm-1": 766, "symmetry": "Ag", "allowed_in": "Raman", "gruneisen_parameter": 0.53, "slope_cm-1_per_GPa": 4.8, "kinetic_energy_and_motion": "O 95%; stretches Ti–O symmetrically"}], "bulk_modulus_GPa": 86, "percent_change_of_axes_for_1_percent_of_volume": {"a": 0.33, "b": 0.41, "c": 0.26}}, "ground_state": {"method": "r²SCAN", "program": "dft", "energy_above_hull_meV_per_atom": 0, "magnetic_order": "none"}, "notes_on_the_results": {"notes": ["A separate calculation of its harmonic spectrum, by frozen waves, found no imaginary mode at its own wavevectors.", "The remaining notes are on the crystal's structure and ground state.", "Learned potentials relaxed some other structures of this formula and put them higher, and DFT didn't calculate them, so one may still be lower."]}, "run_times": {"this_property": ["r²SCAN relaxation in a fixed cell, 6 runs (18 atoms, 200 k-points): from 8 s (1 step) to 14 s (4 steps) on 16 vCPUs (AMD EPYC), summing to 66 s.", "r²SCAN DFPT Γ-point phonons with their ground state, 3 runs (18 atoms, 54 k-points): 18 to 24 s each on 16 vCPUs (Intel Xeon), summing to 66 s.", "Together these used 35 vCPU-minutes."]}}